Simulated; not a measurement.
{"formula": "TlGeF3", "space_group": "P2_1/m", "property": "refractive index and optical absorption", "method": {"name": "r²SCAN+rVV10 by independent particles, moved to HSE06's gap, without excitons, local fields, phonons or spin–orbit coupling", "program": "dft", "known_error": "In our tests on 54 crystals with direct gaps over 1.2 eV, it missed the refractive index measured below the gap by 3% on average, while Abbe numbers were about a quarter too high, and absorption near the edge was often only half the measured."}, "notes": ["Local fields would lower the index and the absorption most for light polarised perpendicular to its layers. In our tests on four layered semiconductors, that index less the one within the layers was 0.2 to 0.6 too high, so a large birefringence may be half the real one, and a small one many times too small or of the wrong sign. If p, d or f levels of Tl form a band edge, spin–orbit coupling mixes them, which can shrink the spread between polarisations.", "The onsets rest on HSE06's gap, which is too narrow in such halides, and leave out excitons, which lower a real edge and so take back part of that error. In our tests on five, that gap lay from 1.5 eV under the measured edge of absorption to 0.3 above it.", "In our tests on five halides of Tl or Pb, HSE06's gap with the coupling was 0.4 to 1.0 eV narrower than the measured one.", "Coordinates of k are in the reciprocal axes of the conventional cell.", "The remaining notes are on the crystal's structure and ground state.", "Without spin–orbit coupling, the gap in r²SCAN+rVV10 of a halide of Tl or Pb is typically about 10% too narrow."], "caution": "Some of these results are doubtful; see the notes after them.", "structure": {"cell": {"a": 4.748, "b": 5.782, "c": 7.025, "beta": 105.87}, "sites": [["Tl", "2e", 0.1557, 0.25, 0.2983], ["Ge", "2e", 0.4365, 0.25, 0.8537], ["F", "2e", 0.8064, 0.25, 0.8188], ["F", "4f", 0.3163, 0.0258, 0.6623]], "relaxed_in": "r²SCAN+rVV10", "starting_structure": "a calculated one from the Alexandria database"}, "values": {"refractive_index_at_long_wavelengths": 1.82, "electronic_permittivity": 3.32, "refractive_index_at_589_nm": 1.87, "refractive_index_at_589_nm_by_polarisation": {"at 29° from a": 1.84, "at 13° from c": 1.85, "along b": 1.93}, "birefringence_at_long_wavelengths": 0.07, "birefringence_at_589_nm": 0.095, "abbe_number": 22, "onset_of_direct_absorption_at_1_per_μm_eV": 4.39, "onset_above_band_gap_eV": 0.37, "onset_of_direct_absorption_at_10_per_μm_eV": 4.41, "direct_absorption_at_589_nm_per_μm": 0, "efficiency_of_an_ideal_solar_cell_0.5_μm_thick_by_direct_absorption_percent": 0.0}, "ground_state": {"method": "r²SCAN+rVV10", "program": "dft", "energy_above_hull_meV_per_atom": 75, "magnetic_order": "none"}, "notes_on_the_results": {"notes": ["Every transition is moved up by 0.66 eV, which makes the least direct gap 4.39 eV, as in HSE06. The band gap in HSE06 is 4.02 eV, and without phonons nothing is absorbed between the two.", "The transition across r²SCAN+rVV10's least direct gap, at a point near k = (0.49, 0.1, −0.45), is allowed: its Kane energy 2|p|²/m is 1.11 eV, as a mean over polarisations.", "Some polarisation reaches 1 per μm at 4.39 eV, and at 4.94 eV all of them do, a spread of 0.54 eV. The first polarisation lies along b and the last at 42° from a, 90° apart.", "Up to 11 eV, the mean ε₂, smoothed by 0.1 eV, has peaks of 2.0 at 4.6 eV, 4.8 at 6.6 eV and 3.3 at 9.4 eV.", "Spin–orbit coupling, which is left out, narrows the least direct gap by 0.11 eV, and may move the onsets by as much."]}, "run_times": {"this_property": ["HSE06 single point with band energies (10 atoms, 30 k-points, bands at 6 k-points): 7 s on 16 vCPUs (AMD EPYC).", "r²SCAN+rVV10 single point with independent-particle optics (10 atoms, 90 k-points, 45-point k-mesh for the optics, 85 bands, k·p interpolation between the k-points): 23 s on 4 vCPUs (AMD EPYC).", "r²SCAN+rVV10 single point with independent-particle optics (10 atoms, 90 k-points, 1 k-point for the optics, 21 empty bands): 16 s on 4 vCPUs (AMD EPYC).", "Together these used 4.5 vCPU-minutes."]}}